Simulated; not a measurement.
{"formula": "NH4H2PO4", "space_group": "P2_12_12_1", "property": "relaxed structure and formation energy", "method": {"name": "r²SCAN+rVV10", "program": "dft", "known_error": "On molecular and organic crystals with hydrogen in our tests, none with a Hubbard U, it put 14 formation energies 0.1 eV per atom below their measured enthalpies, and made volumes 5% too small, on average. Its competing phases and elements may have used any of our builds. Put on one zero, their energies agreed within 0.13 meV per atom in nine of ten, but about one magnetic run in fifty ended in another state."}, "notes": ["The hull is built from a list of measured and predicted phases of these elements, in the same method. Most of those were relaxed by a learned potential and then loosely by DFT, which in a few left the potential's cell as it was.", "The formation energy leaves out zero-point energy, which matters with so much hydrogen, and in our tests those of compounds rich in N–H bonds lay 0.06 to 0.19 eV per atom below their measured enthalpies.", "The cohesive energy is relative to free atoms, and not to free molecules.", "A label such as H1 counts that element's sites, in the structure's order.", "A real form can lie above another if it is made at high pressure or temperature. DFT can also misrank two forms, as r²SCAN puts rutile above anatase, and hcp Co above bcc.", "In a crystal of molecules, the gap in r²SCAN+rVV10 was typically 35 to 45% narrower than by G₀W₀ in our tests."], "structure": {"cell": {"a": 6.929, "b": 7.76, "c": 8.605}, "sites": [["N", "4a", 0.1549, 0.2426, 0.1722], ["H", "4a", 0.0276, 0.2962, 0.2152], ["H", "4a", 0.0636, 0.4506, 0.8462], ["H", "4a", 0.1617, 0.2681, 0.0553], ["H", "4a", 0.1594, 0.1101, 0.1902], ["H", "4a", 0.1828, 0.6447, 0.008], ["H", "4a", 0.2292, 0.7025, 0.7278], ["P", "4a", 0.1533, 0.2286, 0.6943], ["O", "4a", 0.0295, 0.6418, 0.8661], ["O", "4a", 0.0992, 0.3233, 0.8508], ["O", "4a", 0.1826, 0.8928, 0.2237], ["O", "4a", 0.2123, 0.3817, 0.5837]], "relaxed_in": "r²SCAN+rVV10", "before_relaxation": {"source": "a calculated one from the Materials Project", "space_group": "P2_12_12_1", "cell": {"a": 7.168, "b": 7.944, "c": 8.568}, "sites": [["N", "4a", 0.1523, 0.2479, 0.1829], ["H", "4a", 0.0284, 0.301, 0.2262], ["H", "4a", 0.0605, 0.4389, 0.8462], ["H", "4a", 0.1549, 0.2674, 0.0634], ["H", "4a", 0.1595, 0.118, 0.2045], ["H", "4a", 0.1809, 0.6517, 0.0078], ["H", "4a", 0.2333, 0.6948, 0.7344], ["P", "4a", 0.1527, 0.217, 0.6942], ["O", "4a", 0.0241, 0.6284, 0.8665], ["O", "4a", 0.0972, 0.3135, 0.8509], ["O", "4a", 0.1851, 0.8996, 0.2273], ["O", "4a", 0.2082, 0.3652, 0.5785]]}}, "values": {"formation_energy_eV_per_atom": -1.281, "energy_above_hull_meV_per_atom": 15, "cohesive_energy_eV_per_atom": 4.09, "band_gap_eV": 5.86, "gap_is_direct": false, "least_direct_gap_eV": 5.97, "density_g_per_cm3": 1.65, "volume_Å3_per_atom": 9.64, "magnetic_order": "none", "dimensions_of_bonding": 0, "is_polar": false, "nearest_neighbours_Å": {"H–O": 1.0, "N–H": 1.03, "P–O": 1.5}, "neighbours": {"N": "4 H (2 at 1.03 and 2 at 1.04 Å)", "H1 and H4": "1 N at 1.04 Å, facing 1 O at 1.72 Å (N–H···O 176°)", "H2 and H5": "1 O at 1.00 to 1.02 Å, facing 1 O at 1.51 to 1.62 Å (O–H···O 166 to 170°)", "H3 and H6": "1 N at 1.03 Å, facing 1 O at 1.86 to 1.88 Å (N–H···O 164 to 166°)", "P": "4 O (1 at 1.50, 1 at 1.53 and 2 at 1.58 Å)", "O1": "1 H at 1.51 Å (bonded to another atom) and 1 P at 1.53 Å", "O2 and O4": "1 H at 1.00 to 1.02 Å and 1 P at 1.58 Å", "O3": "1 P at 1.50 Å"}, "lowest_mixture_of_other_formulas": [{"formula": "NH4(H3PO4)(H2PO4)", "space_group": "P2_1/c", "share_of_atoms": 0.556, "formation_energy_eV_per_atom": -1.438, "structure_is_from": "the Materials Project"}, {"formula": "(NH4)2HPO4", "space_group": "P2_1/c", "share_of_atoms": 0.444, "formation_energy_eV_per_atom": -1.097, "structure_is_from": "the Materials Project"}], "energy_above_that_mixture_meV_per_atom": 6}, "measured": ["Measured on NH4H2PO4 (tetragonal, point group -42m, I-42d): density 1.803 g/cm³ (single crystal, 293 K).", "Measured on NH4H2PO4 (I-42d): density 1.803 g/cm³ (298 K).", "Measured on NH4H2PO4 (tetragonal, I-42d): density 1.8 g/cm³ (single crystal, 293 K).", "Measured on NH4H2PO4 (I-42d): formation enthalpy -1445.1 kJ/mol (single crystal, 298.15 K, relative to white phosphorus).", "Measured on NH4H2PO4 (I-42d): formation enthalpy -346.75 kcal/mol (298 K).", "Measured on NH4H2PO4 (I-42d): formation enthalpy -1.253 eV/atom (298 K).", "Measured on NH4H2PO4 (I-42d): optical gap 6.8 eV (approximate one-photon absorption edge).", "Measured: volume 8.85 Å³/atom (diffraction)."], "notes_on_the_results": {"notes": ["DFT reaches this structure both by itself and after a learned potential has taken the relaxation's first steps. No distortion of lower symmetry was looked for, except any that an order of spins or orbitals brings, so the crystal may be unstable against one.", "The strongest bonds, judged by their lengths, form separate H₂PO₄ and NH₄ groups, and the shortest contact between those is H–O at 1.51 Å. That joins two of one kind of part, and not parts of different kinds. Between atoms other than H it is O–O at 2.52 Å.", "The formation energy is relative to N₂ molecules, H₂ molecules, black P (measured enthalpies usually start from red P or else from white P, which lies higher) and O₂ molecules.", "The crystal lies 15 meV per atom above another structure of this formula, one from the Materials Project in space group Fdd2. That structure has a formation energy of −1.296 eV per atom and 8.6 Å³ per atom, and is listed with 24 atoms in its primitive cell. It is made of separate H₂PO₄ and NH₄ groups with the same bonds as the crystal's. On its own mesh of k-points, that structure's gap is 6.1 eV in r²SCAN+rVV10.", "The relaxed crystal is itself among the listed phases, one from the Materials Project, and the Materials Project or the COD lists a sample in its space group.", "No moments survive from a start with parallel spins.", "The band gap is indirect, from the zone-boundary point k = (0.5, 0, 0.5) to Γ. The least direct gap lies at Γ. Here k is in the reciprocal axes of the conventional cell."]}, "run_times": {"relaxation_and_ground_state": ["The learned potential PET-MAD, first guess at the structure, which DFT may not use (48 atoms): 25 s on 4 vCPUs (AMD EPYC).", "r²SCAN+rVV10 single point, 2 runs (48 atoms, 24 k-points, spin-polarised): 15 to 29 s each on 16 vCPUs (AMD EPYC).", "r²SCAN+rVV10 relaxation, 4 runs (48 atoms): from 14 s (3×3×3 k-mesh, 5 steps) to 34 s (24 k-points, 11 steps) on 16 vCPUs (AMD EPYC), summing to 81 s.", "r²SCAN+rVV10 single point with band energies (48 atoms, 24 k-points, bands at 58 k-points): 68 s on 4 vCPUs (Intel Xeon 6975P-C).", "r²SCAN+rVV10 single point with band energies (48 atoms, 24 k-points, bands at 18 k-points): 3 s on one H100 GPU.", "Together these used 40 vCPU-minutes and 3 s of an H100."]}}